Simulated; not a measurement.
{"formula": "InGaSn", "space_group": "I4mm", "property": "optical response and colour of a metal", "method": {"name": "r²SCAN", "program": "dft", "known_error": "In our tests on 21 metals, its reflectance near 633 nm missed the measured one by 4 percentage points in the median, but by 19 to 28 in copper, TiN and AuAl₂, and in an earlier test by 38 in VN."}, "notes": ["The spectrum is that of independent particles, without local fields or spin–orbit coupling. The free electrons' damping isn't calculated, but taken as 0.1 eV. The transitions between bands are smeared by 0.1 eV, and their lifetimes, which would smooth peaks and dips, are left out.", "A reflectance is a flat surface's at normal incidence, and the colour is that of its mirror reflection in daylight. They and ε are means over polarisations. The film is free-standing and has that mean ε, and the sunlight is AM1.5G. The sphere is far smaller than the wavelength, and a value for a range is a mean over photon energy.", "The lowest plasmon is taken as the first energy at which ε₁ rises through zero with an ε₂ under 2, or under 5 if that zero is sharp. The strongest peak of energy loss can lie far higher. Over 8 eV ε₁ often grazes zero, so the plasmon can be many eV wide, and another zero could have counted. Its energy hasn't been tested against measurement.", "The remaining notes are on the crystal's structure and ground state.", "r²SCAN puts grey tin, the reference for Sn, about 0.1 eV per atom too far below white tin, the metal (against the real difference in Mehl et al., arXiv:2010.07168). So a metal's formation energy can be about 0.1 eV too high for each Sn atom, as our fit to measured intermetallics also finds, with a wide scatter. That changes its energy above the hull only where elemental Sn is a competing phase."], "values": {"unscreened_plasma_energy_of_free_electrons_eV": 9.6, "least_unscreened_plasma_energy_over_polarisations_eV": 7.85, "polarisation_of_plasmon_and_onset": "across c", "lowest_plasmon_eV": 12.48, "interband_onset_eV": null, "reflectance_percent": {"450 nm": 90, "550 nm": 88, "633 nm": 89, "650 nm": 89}, "permittivity_at_633_nm": {"ε1": -47, "ε2": 21}, "interband_ε2": {"0.5 eV": 225, "0.75 eV": 91, "1 eV": 64, "1.25 eV": 49, "1.5 eV": 40, "2 eV": 18, "3 eV": 5.5, "5 eV": 1.2}, "plasmonic_quality_−ε1/ε2_at_633_nm": 2.3, "colour_CIELAB": {"L*": 95, "a*": 1, "b*": -1, "C*": 1}, "sunlight_absorbed_by_an_opaque_piece_percent": 11, "daylight_through_a_10_nm_film_percent": 11, "width_of_hyperbolic_range_eV": 0.0, "absorption_of_a_small_sphere_in_water_um2_per_um3": {"400 to 700 nm": 3.3, "700 to 1350 nm": 0.98}, "mean_interband_ε2_from_800_to_2500_nm": 79}, "structure": {"cell": {"a": 3.391, "c": 12.493}, "sites": [["In", "2a", 0, 0, 0], ["Ga", "2a", 0, 0, 0.3436], ["Sn", "2a", 0, 0, 0.6903]], "relaxed_in": "r²SCAN", "starting_structure": "a calculated one from the Alexandria database"}, "ground_state": {"method": "r²SCAN", "program": "dft", "energy_above_hull_meV_per_atom": 143, "magnetic_order": "none"}, "notes_on_the_results": {"notes": ["The free electrons' plasma energy is 9.60 eV (10.4 across c and 7.9 along c). The plasmon is given for light polarised across c, where the crystal conducts best. With the transitions between bands, the lowest plasmon lies at 12.48 eV, where that polarisation's ε₁ rises through zero and ε₂, with the free electrons' part, is 0.10.", "For light polarised across c, the ε₂ of the transitions between bands is already over 1 at 0.3 eV, the lowest energy that is looked at, so no onset is given. A clear window, in which it stays under 1 just above the plasmon, is looked for only where the plasmon lies under 5 eV.", "At 633 nm, depending on the polarisation, it reflects 91% across c and 87% along c, a contrast of 4 points.", "The absorption of a small sphere of it in water has no strong, clear peak between 0.5 and 5 eV, but rises to 45 μm² per μm³ by 5 eV. The sphere's plasmon needs ε₁ near −3.5 and a small ε₂."]}, "run_times": {"this_property": ["r²SCAN single point with independent-particle optics (3 atoms, 800 k-points, 400-point k-mesh for the optics, 44 bands, k·p interpolation between the k-points): 30 s on 4 vCPUs (Intel Xeon)."]}}